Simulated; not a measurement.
{"formula": "CeCr2Si2C", "space_group": "P4/mmm", "property": "magnetic ground state among collinear orders", "method": {"name": "r²SCAN", "program": "dft", "known_error": "On compounds of Ce, Yb and the actinides in our tests, it told rightly whether a magnet has a net moment or is an antiferromagnet in 29 of 41, and gave moments to 30 of 43 that have no magnetic order."}, "notes": ["The moments are spins alone, and a site's is that within a sphere whose radius is about 0.4 of its atom's shortest bond.", "The polarisation is averaged over about 0.1 eV.", "Moments that are too large can reverse the polarisation's sign, as they do in iron.", "r²SCAN leaves the 4f electron of trivalent Ce at the Fermi level, which can make an insulator a metal. A partly filled 4f shell has several states in r²SCAN, and a calculation can end in one that is up to 0.1 eV per atom above the lowest.", "In our tests r²SCAN made most magnetic metals' net moments too large, a few by over half. A weak moment can be several times too large, and even a large one may not be real.", "The moment on Ce is the spin alone, without the orbital moment, which opposes the spin and is usually larger."], "caution": "Some of these results are doubtful; see the notes after them.", "structure": {"cell": {"a": 3.979, "c": 5.407}, "sites": [["Ce", "1a", 0, 0, 0], ["Cr", "2e", 0, 0.5, 0.5], ["Si", "2h", 0.5, 0.5, 0.2199], ["C", "1b", 0, 0, 0.5]], "relaxed_in": "r²SCAN", "starting_structure": "a measured one from the Crystallography Open Database"}, "values": {"magnetic_order": "ferromagnetic", "kind_of_order_is_decided_in_this_method": true, "net_moment_μB_per_formula_unit": 3.66, "magnetisation_T": 0.5, "site_moments_μB": {"Ce": 0.34, "Cr": 1.48, "Si": -0.07, "C": -0.21}, "spin_polarisation_at_fermi_level_percent": 9, "list_of_orders": [{"order": "parallel spins", "energy_meV_per_magnetic_atom": 0}, {"order": "spins opposed in none of the Cr–Cr pairs at 2.81 Å, none of the other Cr–Cr pairs at 3.98 Å and all of the Cr–Cr pairs at 5.41 Å (0.2 μB on Ce)", "energy_meV_per_magnetic_atom": 5.2}, {"order": "spins opposed in 1/4 of the Cr–Cr pairs at 2.81 Å, half of the other Cr–Cr pairs at 3.98 Å and half of the Cr–Cr pairs at 5.41 Å", "energy_meV_per_magnetic_atom": 21}]}, "ground_state": {"method": "r²SCAN", "program": "dft", "energy_above_hull_meV_per_atom": 0}, "notes_on_the_results": {"notes": ["By their coarse meshes of k-points, the list's energies can be several meV off.", "This is the lowest state found from 15 collinear starts. The list's distances and energies, per Cr, are from rougher runs with fewer k-points, on the structure relaxed from parallel spins. With the two compared states relaxed and with the full k-points, the best other state lies 5.4 meV per Cr higher. The list leaves out further states, from +44 up."]}}